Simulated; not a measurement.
{"formula": "Cs2CuH5", "space_group": "I4mm", "property": "effective masses", "method": {"name": "r²SCAN without spin–orbit coupling or phonons, as the bare bands' conductivity masses, averaged over each edge's carriers at 300 K", "program": "The DFT code and BoltzTraP2 26.3.1", "known_error": "In our tests against HSE06 with spin–orbit coupling, r²SCAN's mean masses were 8% off for the electrons of 12 semiconductors and 13% off for the holes of nine, which were mostly too light."}, "notes": ["A carrier's mass is the harmonic mean over directions.", "The distance to the next band is the least at one k-point, among the states within 0.1 eV of the edge.", "Coordinates of k are in the reciprocal axes of the conventional cell.", "The remaining notes are on the crystal's structure and ground state.", "The gap in r²SCAN is typically 20 to 30% too narrow, by our tests."], "structure": {"cell": {"a": 6.216, "c": 9.012}, "sites": [["Cs", "4b", 0, 0.5, 0], ["Cu", "2a", 0, 0, 0.2221], ["H", "2a", 0, 0, 0.0315], ["H", "8c", 0.1684, 0.1684, 0.2537]], "relaxed_in": "r²SCAN", "starting_structure": "a calculated one from the Alexandria database"}, "values": {"electron_mass_mₑ": 1.2, "electron_masses_by_direction_mₑ": {"in the ab plane": 0.93, "along c": 2.9}, "electron_density_of_states_mass_mₑ": 1.9, "effective_density_of_conduction_states_at_300_K_per_cm3": 6.7e+19, "conduction_bottom_at": "zone-boundary point k = (0.5, 0.5, 0.5)", "distance_to_the_next_conduction_band_eV": 2.46, "hole_mass_mₑ": 2.1, "hole_masses_by_direction_mₑ": {"in the ab plane": 1.4, "along c": 27}, "hole_density_of_states_mass_mₑ": 4.0, "effective_density_of_valence_states_at_300_K_per_cm3": 2e+20, "valence_top_at": "zone-boundary point k = (0.5, 0.5, 0.5)", "distance_to_the_next_valence_band_eV": 1.7}, "ground_state": {"method": "r²SCAN", "program": "dft", "energy_above_hull_meV_per_atom": 64, "magnetic_order": "none"}, "run_times": {"this_property": ["r²SCAN single point with band energies, 3 runs (8 atoms, 75 k-points): from 11 s (bands at 40 k-points) to 19 s (bands at 131 k-points) on 4 vCPUs (Intel Xeon), summing to 49 s.", "r²SCAN single point with band energies, 2 runs (8 atoms, 75 k-points, bands at 320 k-points): 7 to 17 s each on 16 vCPUs (Intel Xeon).", "BoltzTraP2, band interpolation and Boltzmann transport (8 atoms, 2 bands, 294 irreducible k-points): 4 s on 4 vCPUs (Intel Xeon).", "Together these used 9.9 vCPU-minutes."]}}